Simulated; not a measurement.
{"material": "TiN(001) on TaN(11−20) (ε-TaN structure)", "family": "metal films on conducting carbides and nitrides", "design": {"metal": "TiN(001)", "substrate": "epsilon-TaN(11-20)"}, "interface": "TiN(001) on TaN(11−20) (ε-TaN structure)", "metal_structure": "rock salt", "model": "A clean film on a clean face, at 0 K. It is strained to a common cell with at least six of its atoms to a layer, and never to a smaller one or a multiple of that, even where the two lattices match, so it usually meets the face at many different sites. The work of adhesion is the work to part them, or twice the metal's surface energy if that is less. The contact angle follows from it by the Young–Dupré equation.", "method": "r²SCAN+rVV10 with PAW at 450 eV, in the DFT code. The learned potential PET-MAD searched for the face's reconstruction and the film's placing, and DFT relaxed the lowest that it found, with the ceramic's lower half held and the film's outer layers rigid. There is no dipole correction. Each material's crystal and surface energy, and an insulator's band edges, were calculated once beforehand, and aren't among this design's timed runs.", "check_against_measurements": {"summary": "The work of adhesion was compared with published wetting, mostly read at second hand (Samsonov 1980, Xiao 1996, Nicholas 1998, Frage 2002, and others). Nearly all is of liquid drops, whose works were divided by 0.78, the median ratio of the liquids' measured tensions to the calculated surface energies. Only six pairs on these crystals were scored, too few for a verdict. Changes between Ag, Cu, Co and Ni on TiN were 0.89 J/m² off, against 1.68 for predicting none. The one change of substrate was 2.7 J/m² off, against a single doubtful angle for Co on ZrN, so the least change is supported only for a change of metal. On TiN and TiC, Ag, Cu, Co and Sn came out 0.5 to 1.2 J/m² too high. Pairs that reacted in the laboratory or were disputed were left out, though some are allowed here, such as Co on TiC. The angle was not scored, and the height is unchecked. Those six are all on the rock salt structure. Two that were found later, Cu on Mo₂C and Ag on Ti₂SnC, were missed by 0.1 and 0.2 J/m². The second was calculated to wet fully, so its value is just twice silver's surface energy. The other structures are unchecked, as are films of Sb, Bi and compounds.", "properties": {"work of adhesion": {"bar": "missed, with an error in a change of 1.30 J/m² where at most 0.45 was allowed, on 4 independent changes where 8 were needed", "least_change_taken_as_resolved": "1.5 J/m²"}}}, "known_limit": "The work to part is the strained film's, while the metal's surface energy is the unstrained one. The contact angle, the cap on the work of adhesion and any interface energy therefore mix the two, and may be biased where the strain changes the film's area by over 5%, as it does in this cell. The size of that bias wasn't calculated.", "warnings": ["The film is perfectly ordered, and none of its elements is let gather at a face. Its contact angle is only formal."], "work_of_adhesion_J_per_m2": 1.43, "work_to_part_J_per_m2": 1.43, "work_to_part_before_sides_relax_J_per_m2": 2.34, "work_to_part_by_PET_MAD_J_per_m2": 0.76, "given_back_as_sides_relax_J_per_m2": {"film": 0.72, "ceramic": 0.19}, "contact_angle_degrees": 101, "metal_surface_energy_J_per_m2": 1.78, "ceramic_surface_energy_mean_of_both_faces_J_per_m2": 2.79, "first_layer_above_highest_ceramic_atom_angstrom": 2.24, "first_layer_to_nearest_ceramic_atom": {"N–Ta": {"least_angstrom": 3.04, "mean_angstrom": 3.33, "film_atoms": 8, "film_atoms_near_the_least": 6, "near_means_within_angstrom": 0.35}, "N–N": {"least_angstrom": 2.6, "mean_angstrom": 2.72, "film_atoms": 8, "film_atoms_near_the_least": 7, "near_means_within_angstrom": 0.35}, "Ti–Ta": {"least_angstrom": 3.08, "mean_angstrom": 3.26, "film_atoms": 8, "film_atoms_near_the_least": 7, "near_means_within_angstrom": 0.35}, "Ti–N": {"least_angstrom": 2.1, "mean_angstrom": 2.47, "film_atoms": 8, "film_atoms_near_the_least": 4, "near_means_within_angstrom": 0.35}}, "in_the_top_angstrom_of_a_cell_of_the_bare_face": "3 N and 3 Ta", "area_angstrom2": 78.3, "film_principal_strains": [0.0636, 0.0311], "angle_as_laid_between_film_shortest_in_plane_bond_and_face_shortest_repeat_degrees": 0.0, "k_mesh": [3, 3, 1], "crystals": ["TaN is indexed in P-62m, with a = 5.189 Å, c = 2.904 Å, as DFT relaxed it. It started from the Crystallography Open Database's entry 2106407, which PET-MAD relaxed first."], "structure_relaxed_by_PET_MAD": {"cell_angstrom": [[0.0, 8.713, 0.0], [-8.988, 0.0, 0.0], [0.0, 0.0, 28.762]], "elements": ["Ta", "Ta", "Ta", "Ta", "Ta", "Ta", "Ta", "Ta", "Ta", "N", "N", "N", "N", "N", "N", "N", "N", "N", "Ta", "Ta", "Ta", "Ta", "Ta", "Ta", "Ta", "Ta", "Ta", "N", "N", "N", "N", "N", "N", "N", "N", "N", "Ta", "Ta", "Ta", "Ta", "Ta", "Ta", "Ta", "Ta", "Ta", "N", "N", "N", "N", "N", "N", "N", "N", "N", "Ta", "Ta", "Ta", "Ta", "Ta", "Ta", "Ta", "Ta", "Ta", "N", "N", "N", "N", "N", "N", "N", "N", "N", "Ti", "Ti", "Ti", "Ti", "Ti", "Ti", "Ti", "Ti", "N", "N", "N", "N", "N", "N", "N", "N", "Ti", "Ti", "Ti", "Ti", "Ti", "Ti", "Ti", "Ti", "N", "N", "N", "N", "N", "N", "N", "N", "Ti", "Ti", "Ti", "Ti", "Ti", "Ti", "Ti", "Ti", "N", "N", "N", "N", "N", "N", "N", "N", "Ti", "Ti", "Ti", "Ti", "Ti", "Ti", "Ti", "Ti", "N", "N", "N", "N", "N", "N", "N", "N"], "positions_angstrom": [[-2.825, 1.452, 6.363], [-2.825, 4.356, 6.363], [-2.825, 7.26, 6.363], [-0.002, 0.0, 6.491], [-0.002, 2.905, 6.491], [-0.002, 5.809, 6.491], [-6.167, 1.452, 6.363], [-6.167, 4.356, 6.363], [-6.167, 7.26, 6.363], [-4.496, 8.713, 6.464], [-4.496, 2.904, 6.464], [-4.496, 5.808, 6.464], [-7.264, 8.712, 5.5], [-7.264, 2.904, 5.5], [-7.264, 5.808, 5.5], [-1.728, 0.0, 5.5], [-1.728, 2.904, 5.5], [-1.728, 5.809, 5.5], [-7.449, 1.452, 8.846], [-7.449, 4.356, 8.846], [-7.449, 7.26, 8.846], [-4.494, 8.713, 8.682], [-4.494, 2.904, 8.682], [-4.494, 5.808, 8.682], [-1.54, 1.452, 8.845], [-1.54, 4.356, 8.845], [-1.54, 7.26, 8.845], [-0.0, 8.712, 9.249], [-0.0, 2.904, 9.249], [-0.0, 5.808, 9.249], [-2.729, 0.0, 9.819], [-2.729, 2.904, 9.819], [-2.729, 5.808, 9.819], [-6.259, 0.0, 9.819], [-6.259, 2.904, 9.819], [-6.259, 5.808, 9.819], [-3.002, 1.455, 11.398], [-2.987, 4.358, 11.397], [-3.002, 7.26, 11.398], [0.001, -0.0, 11.354], [-0.008, 2.905, 11.335], [-0.008, 5.808, 11.335], [-5.998, 1.455, 11.405], [-6.017, 4.358, 11.394], [-5.998, 7.261, 11.405], [-4.496, 0.0, 12.262], [-4.501, 2.902, 12.225], [-4.501, 5.811, 12.226], [-7.237, 0.001, 12.353], [-7.278, 2.904, 12.372], [-7.277, 5.811, 12.372], [-1.752, -0.001, 12.335], [-1.725, 2.916, 12.375], [-1.725, 5.798, 12.375], [-7.463, 1.451, 13.941], [-7.466, 4.359, 13.959], [-7.463, 7.267, 13.941], [-4.488, 1.466, 13.985], [-4.501, 4.358, 13.952], [-4.487, 7.253, 13.985], [-1.534, 1.451, 13.923], [-1.558, 4.358, 13.951], [-1.534, 7.267, 13.923], [-0.007, 0.001, 14.402], [-0.005, 2.824, 14.689], [-0.005, 5.893, 14.684], [-2.912, 0.002, 14.733], [-3.069, 2.891, 14.664], [-3.069, 5.827, 14.665], [-6.022, 0.002, 14.753], [-5.965, 2.983, 14.672], [-5.966, 5.732, 14.674], [-11.121, 13.077, 17.115], [-8.983, 11.032, 16.898], [-15.293, 13.074, 16.749], [-13.173, 10.971, 17.033], [-11.102, 8.721, 16.947], [-8.979, 15.108, 16.899], [-15.21, 8.716, 16.867], [-13.173, 15.182, 17.036], [-8.9, 13.078, 17.072], [-15.466, 10.83, 17.064], [-13.239, 13.076, 17.015], [-11.015, 10.901, 17.055], [-8.995, 8.731, 17.068], [-15.466, 15.324, 17.062], [-13.261, 8.72, 17.089], [-11.012, 15.252, 17.054], [-11.005, 15.286, 19.105], [-8.711, 13.075, 19.065], [-15.547, 15.259, 19.006], [-13.374, 13.076, 19.096], [-11.007, 10.865, 19.106], [-8.784, 8.721, 18.964], [-15.547, 10.893, 19.005], [-13.283, 8.719, 19.107], [-11.048, 13.076, 19.084], [-8.781, 10.905, 19.017], [-15.53, 13.076, 18.978], [-13.268, 10.902, 19.055], [-11.049, 8.719, 19.05], [-8.78, 15.248, 19.016], [-15.525, 8.72, 19.029], [-13.268, 15.249, 19.056], [-11.031, 13.076, 21.15], [-8.784, 10.898, 21.15], [-15.525, 13.076, 21.15], [-13.278, 10.898, 21.15], [-11.031, 8.72, 21.15], [-8.784, 15.254, 21.15], [-15.525, 8.72, 21.15], [-13.278, 15.254, 21.15], [-8.784, 13.076, 21.15], [-15.525, 10.898, 21.15], [-13.278, 13.076, 21.15], [-11.031, 10.898, 21.15], [-8.784, 8.72, 21.15], [-15.525, 15.254, 21.15], [-13.278, 8.72, 21.15], [-11.031, 15.254, 21.15], [-11.031, 15.254, 23.262], [-8.784, 13.076, 23.262], [-15.525, 15.254, 23.262], [-13.278, 13.076, 23.262], [-11.031, 10.898, 23.262], [-8.784, 8.72, 23.262], [-15.525, 10.898, 23.262], [-13.278, 8.72, 23.262], [-11.031, 13.076, 23.262], [-8.784, 10.898, 23.262], [-15.525, 13.076, 23.262], [-13.278, 10.898, 23.262], [-11.031, 8.72, 23.262], [-8.784, 15.254, 23.262], [-15.525, 8.72, 23.262], [-13.278, 15.254, 23.262]]}, "structure_relaxed_by_DFT": {"cell_angstrom": [[0.0, 8.713, 0.0], [-8.988, 0.0, 0.0], [0.0, 0.0, 28.762]], "elements": ["Ta", "Ta", "Ta", "Ta", "Ta", "Ta", "Ta", "Ta", "Ta", "N", "N", "N", "N", "N", "N", "N", "N", "N", "Ta", "Ta", "Ta", "Ta", "Ta", "Ta", "Ta", "Ta", "Ta", "N", "N", "N", "N", "N", "N", "N", "N", "N", "Ta", "Ta", "Ta", "Ta", "Ta", "Ta", "Ta", "Ta", "Ta", "N", "N", "N", "N", "N", "N", "N", "N", "N", "Ta", "Ta", "Ta", "Ta", "Ta", "Ta", "Ta", "Ta", "Ta", "N", "N", "N", "N", "N", "N", "N", "N", "N", "Ti", "Ti", "Ti", "Ti", "Ti", "Ti", "Ti", "Ti", "N", "N", "N", "N", "N", "N", "N", "N", "Ti", "Ti", "Ti", "Ti", "Ti", "Ti", "Ti", "Ti", "N", "N", "N", "N", "N", "N", "N", "N", "Ti", "Ti", "Ti", "Ti", "Ti", "Ti", "Ti", "Ti", "N", "N", "N", "N", "N", "N", "N", "N", "Ti", "Ti", "Ti", "Ti", "Ti", "Ti", "Ti", "Ti", "N", "N", "N", "N", "N", "N", "N", "N"], "positions_angstrom": [[-2.825, 1.452, 6.363], [-2.825, 4.356, 6.363], [-2.825, 7.26, 6.363], [-0.002, 0.0, 6.491], [-0.002, 2.905, 6.491], [-0.002, 5.809, 6.491], [-6.167, 1.452, 6.363], [-6.167, 4.356, 6.363], [-6.167, 7.26, 6.363], [-4.496, 8.713, 6.464], [-4.496, 2.904, 6.464], [-4.496, 5.808, 6.464], [-7.264, 8.712, 5.5], [-7.264, 2.904, 5.5], [-7.264, 5.808, 5.5], [-1.728, 0.0, 5.5], [-1.728, 2.904, 5.5], [-1.728, 5.809, 5.5], [-7.449, 1.452, 8.846], [-7.449, 4.356, 8.846], [-7.449, 7.26, 8.846], [-4.494, 8.713, 8.682], [-4.494, 2.904, 8.682], [-4.494, 5.808, 8.682], [-1.54, 1.452, 8.845], [-1.54, 4.356, 8.845], [-1.54, 7.26, 8.845], [-0.0, 8.712, 9.249], [-0.0, 2.904, 9.249], [-0.0, 5.808, 9.249], [-2.729, 0.0, 9.819], [-2.729, 2.904, 9.819], [-2.729, 5.808, 9.819], [-6.259, 0.0, 9.819], [-6.259, 2.904, 9.819], [-6.259, 5.808, 9.819], [-3.009, 1.455, 11.402], [-2.991, 4.357, 11.399], [-3.01, 7.26, 11.403], [0.002, 0.001, 11.33], [-0.007, 2.907, 11.324], [-0.007, 5.808, 11.324], [-5.986, 1.454, 11.405], [-5.999, 4.357, 11.394], [-5.986, 7.26, 11.405], [-4.494, 0.001, 12.244], [-4.498, 2.908, 12.213], [-4.498, 5.807, 12.214], [-7.234, 0.002, 12.342], [-7.266, 2.904, 12.352], [-7.266, 5.812, 12.353], [-1.75, 0.003, 12.323], [-1.734, 2.911, 12.365], [-1.736, 5.805, 12.364], [-7.462, 1.45, 13.922], [-7.466, 4.359, 13.93], [-7.464, 7.267, 13.921], [-4.484, 1.473, 13.981], [-4.509, 4.359, 13.943], [-4.484, 7.244, 13.982], [-1.517, 1.441, 13.909], [-1.56, 4.36, 13.955], [-1.517, 7.278, 13.905], [-0.001, 0.006, 14.364], [0.0, 2.834, 14.626], [-0.003, 5.889, 14.633], [-2.886, 0.004, 14.712], [-3.057, 2.911, 14.651], [-3.056, 5.808, 14.651], [-6.025, 0.002, 14.721], [-5.982, 2.993, 14.621], [-5.986, 5.722, 14.626], [-11.115, 13.072, 17.069], [-8.914, 11.045, 16.831], [-15.271, 13.071, 16.769], [-13.108, 10.986, 17.003], [-11.06, 8.724, 16.876], [-8.959, 15.172, 16.841], [-15.193, 8.702, 16.808], [-13.101, 15.167, 17.005], [-8.809, 13.076, 17.002], [-15.452, 10.86, 17.03], [-13.22, 13.075, 16.967], [-10.983, 10.896, 17.008], [-8.942, 8.672, 17.034], [-15.418, 15.318, 17.032], [-13.235, 8.722, 17.034], [-10.996, 15.256, 17.01], [-10.909, 15.316, 19.052], [-8.64, 13.076, 18.984], [-15.584, 15.297, 18.946], [-13.367, 13.076, 19.055], [-10.895, 10.837, 19.046], [-8.704, 8.717, 18.901], [-15.6, 10.86, 18.942], [-13.293, 8.72, 19.038], [-11.002, 13.076, 19.023], [-8.751, 10.904, 18.957], [-15.496, 13.08, 18.938], [-13.227, 10.896, 19.01], [-11.013, 8.721, 18.996], [-8.753, 15.246, 18.958], [-15.493, 8.722, 18.96], [-13.225, 15.258, 19.012], [-11.0, 13.077, 21.089], [-8.754, 10.899, 21.089], [-15.494, 13.077, 21.089], [-13.247, 10.899, 21.089], [-11.0, 8.721, 21.089], [-8.754, 15.256, 21.089], [-15.494, 8.721, 21.089], [-13.247, 15.256, 21.089], [-8.754, 13.077, 21.089], [-15.494, 10.899, 21.089], [-13.247, 13.077, 21.089], [-11.0, 10.899, 21.089], [-8.754, 8.721, 21.089], [-15.494, 15.256, 21.089], [-13.247, 8.721, 21.089], [-11.0, 15.256, 21.089], [-11.0, 15.256, 23.202], [-8.754, 13.077, 23.202], [-15.494, 15.256, 23.202], [-13.247, 13.077, 23.202], [-11.0, 10.899, 23.202], [-8.754, 8.721, 23.202], [-15.494, 10.899, 23.202], [-13.247, 8.721, 23.202], [-11.0, 13.077, 23.202], [-8.754, 10.899, 23.202], [-15.494, 13.077, 23.202], [-13.247, 10.899, 23.202], [-11.0, 8.721, 23.202], [-8.754, 15.256, 23.202], [-15.494, 8.721, 23.202], [-13.247, 15.256, 23.202]]}, "run_times": ["search of a film's placings with PET-MAD (136 atoms): 97 s on 16 vCPUs (AMD EPYC).", "r²SCAN+rVV10 relaxation of a slab, 5 runs (64 to 136 atoms): 44 to 1,278 s each on 16 vCPUs (AMD EPYC, Intel Xeon)."]}